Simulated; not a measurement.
{"formula": "Pb3Bi2S6", "space_group": "Cmcm", "property": "cell", "units": {"volume": "Å³ per atom", "a": "Å", "b": "Å", "c": "Å"}, "notes": ["A calculated cell leaves out zero-point and thermal expansion, unless its method names them.", "The real crystal has Pb and Bi mixed almost equally on two sites. This is an ordered model of it, with Bi on the one that it seems to prefer.", "A method without structure_from relaxed the crystal itself. Its time sums all of its runs on this crystal, with any search of magnetic orders. A method with structure_from starts from that ground state, whose runs its time leaves out, and so does one with relaxed_again_from, which then relaxes the crystal by its own method. Runs on elements and free atoms, which many crystals share, are mostly left out too. Machines differ, so like runs' times can differ severalfold. K-points are counted before symmetry."], "caution": "Some of these results are doubtful; see the notes after them.", "calculated": {"the local density approximation": [{"method": "LDA", "program": "our DFT code", "values": {"volume": 24.61, "a": 4.027, "b": 13.216, "c": 20.347}, "vCPU_hours": 0.24, "longest_run": "Our DFT code, LDA relaxation (22 atoms, 24 k-points, 8 steps): 26 s on 4 vCPUs (AMD EPYC)"}], "GGAs": [{"method": "AM05", "program": "VASP 6.6.1", "values": {"volume": 25.59, "a": 4.075, "b": 13.408, "c": 20.609}}, {"method": "BLYP", "program": "our DFT code", "values": {"volume": 28.74, "a": 4.172, "b": 14.064, "c": 21.552}, "vCPU_hours": 0.78, "longest_run": "Our DFT code, BLYP relaxation (22 atoms, 96 k-points, 2 steps): 34 s on 16 vCPUs (Intel Xeon)"}, {"method": "PBE", "program": "our DFT code", "values": {"volume": 26.72, "a": 4.126, "b": 13.637, "c": 20.897}, "vCPU_hours": 0.43, "longest_run": "Our DFT code, PBE relaxation (22 atoms, 24 k-points, 9 steps): 35 s on 4 vCPUs (AMD EPYC)"}, {"method": "PBEsol", "program": "our DFT code", "values": {"volume": 25.3, "a": 4.06, "b": 13.353, "c": 20.535}, "vCPU_hours": 0.22, "longest_run": "Our DFT code, PBEsol relaxation (22 atoms, 24 k-points, 8 steps): 27 s on 4 vCPUs (AMD EPYC)"}, {"method": "revPBE", "program": "our DFT code", "caution": "Some of these results are doubtful; see the notes after them.", "values": {"volume": 27.69, "a": 4.171, "b": 13.835, "c": 21.111}, "vCPU_hours": 0.42, "longest_run": "Our DFT code, revPBE relaxation (22 atoms, 24 k-points, 7 steps): 28 s on 4 vCPUs (AMD EPYC)"}, {"method": "RPBE", "program": "our DFT code", "caution": "Some of these results are doubtful; see the notes after them.", "values": {"volume": 28.14, "a": 4.187, "b": 13.942, "c": 21.21}, "vCPU_hours": 0.47, "longest_run": "Our DFT code, RPBE relaxation (22 atoms, 24 k-points, 7 steps): 27 s on 4 vCPUs (AMD EPYC)"}], "GGAs with dispersion forces": [{"method": "BEEF-vdW", "program": "VASP 6.6.1", "values": {"volume": 27.35, "a": 4.161, "b": 13.743, "c": 21.04}}, {"method": "optB86b-vdW", "program": "VASP 6.6.1", "values": {"volume": 25.94, "a": 4.096, "b": 13.455, "c": 20.709}}, {"method": "optB88-vdW", "program": "VASP 6.6.1", "values": {"volume": 26.47, "a": 4.121, "b": 13.57, "c": 20.831}}, {"method": "PBE+D3", "program": "our DFT code", "values": {"volume": 25.59, "a": 4.077, "b": 13.399, "c": 20.61}, "vCPU_hours": 0.26, "longest_run": "Our DFT code, PBE+D3 relaxation (22 atoms, 24 k-points, 7 steps): 26 s on 4 vCPUs (AMD EPYC)"}, {"method": "rev-vdW-DF2", "program": "VASP 6.6.1", "values": {"volume": 26.07, "a": 4.102, "b": 13.488, "c": 20.735}}, {"method": "revPBE+D3", "program": "our DFT code", "values": {"volume": 25.21, "a": 4.062, "b": 13.29, "c": 20.55}, "vCPU_hours": 0.27, "longest_run": "Our DFT code, revPBE+D3 relaxation (22 atoms, 24 k-points, 8 steps): 28 s on 4 vCPUs (AMD EPYC)"}, {"method": "rVV10", "program": "VASP 6.6.1", "values": {"volume": 26.99, "a": 4.145, "b": 13.68, "c": 20.944}}, {"method": "vdW-DF-cx", "program": "VASP 6.6.1", "values": {"volume": 25.49, "a": 4.075, "b": 13.356, "c": 20.605}}, {"method": "vdW-DF2", "program": "VASP 6.6.1", "values": {"volume": 29.04, "a": 4.241, "b": 14.048, "c": 21.445}}, {"method": "vdW-DF3-opt2", "program": "VASP 6.6.1", "values": {"volume": 25.92, "a": 4.095, "b": 13.455, "c": 20.695}}], "meta-GGAs": [{"method": "LAK", "program": "VASP 6.6.1", "caution": "Some of these results are doubtful; see the notes after them.", "values": {"volume": 28.07, "a": 4.196, "b": 13.878, "c": 21.209}}, {"method": "MS2", "program": "VASP 6.6.1", "values": {"volume": 25.75, "a": 4.083, "b": 13.4, "c": 20.706}}, {"method": "OFR2", "program": "VASP 6.6.1", "values": {"volume": 25.52, "a": 4.073, "b": 13.374, "c": 20.609}}, {"method": "revTPSS", "program": "VASP 6.6.1", "values": {"volume": 25.94, "a": 4.097, "b": 13.4, "c": 20.788}}, {"method": "r²SCAN", "program": "our DFT code", "values": {"volume": 26.28, "a": 4.11, "b": 13.508, "c": 20.825}, "vCPU_hours": 0.54, "longest_run": "Our DFT code, r²SCAN single point (22 atoms, 24 k-points, spin-polarised): 33 s on 4 vCPUs (AMD EPYC)"}, {"method": "r²SCAN", "program": "VASP 6.6.1", "values": {"volume": 26.29, "a": 4.111, "b": 13.511, "c": 20.828}}, {"method": "r²SCAN+D3", "program": "our DFT code", "values": {"volume": 25.73, "a": 4.086, "b": 13.395, "c": 20.69}, "vCPU_hours": 0.32, "longest_run": "Our DFT code, r²SCAN+D3 single point (22 atoms, 24 k-points, spin-polarised): 19 s on 4 vCPUs (AMD EPYC)"}, {"method": "r²SCAN+D4", "program": "our DFT code", "values": {"volume": 26.0, "a": 4.097, "b": 13.454, "c": 20.753}, "vCPU_hours": 0.44, "longest_run": "Our DFT code, r²SCAN+D4 single point (22 atoms, 24 k-points, spin-polarised): 25 s on 4 vCPUs (AMD EPYC)"}, {"method": "r²SCAN+rVV10", "program": "our DFT code", "values": {"volume": 25.76, "a": 4.088, "b": 13.392, "c": 20.708}, "vCPU_hours": 0.6, "longest_run": "Our DFT code, r²SCAN+rVV10 relaxation (22 atoms, 40 k-points, 10 steps): 42 s on 16 vCPUs (AMD EPYC)"}, {"method": "SCAN", "program": "VASP 6.6.1", "values": {"volume": 26.11, "a": 4.102, "b": 13.49, "c": 20.767}}], "hybrid functionals": [{"method": "B3LYP", "program": "our DFT code", "caution": "Some of these results are doubtful; see the notes after them.", "values": {"volume": 28.08, "a": 4.185, "b": 13.953, "c": 21.158}, "vCPU_hours": 2.4, "longest_run": "Our DFT code, B3LYP relaxation (22 atoms, 20 k-points, 8 steps): 2.5 min on 32 vCPUs (Intel Xeon)"}, {"method": "HSE06", "program": "our DFT code", "caution": "Some of these results are doubtful; see the notes after them.", "values": {"volume": 26.19, "a": 4.103, "b": 13.523, "c": 20.768}, "vCPU_hours": 1.9, "longest_run": "Our DFT code, HSE06 relaxation (22 atoms, 20 k-points, 7 steps): 76 s on 32 vCPUs (AMD EPYC)"}, {"method": "HSE06+D3", "program": "our DFT code", "values": {"volume": 24.77, "a": 4.036, "b": 13.214, "c": 20.436}, "vCPU_hours": 1.6, "longest_run": "Our DFT code, HSE06+D3 relaxation (22 atoms, 20 k-points, 7 steps): 68 s on 32 vCPUs (AMD EPYC)"}, {"method": "HSEsol", "program": "our DFT code", "values": {"volume": 25.22, "a": 4.058, "b": 13.316, "c": 20.535}, "vCPU_hours": 11, "longest_run": "Our DFT code, HSEsol relaxation (22 atoms, 20 k-points, 8 steps): 16 min on 32 vCPUs (AMD EPYC)"}, {"method": "PBE0", "program": "our DFT code", "caution": "Some of these results are doubtful; see the notes after them.", "values": {"volume": 26.2, "a": 4.103, "b": 13.52, "c": 20.777}, "vCPU_hours": 2.8, "longest_run": "Our DFT code, PBE0 relaxation (22 atoms, 20 k-points, 7 steps): 2.4 min on 32 vCPUs (Intel Xeon)"}, {"method": "r²SCAN0", "program": "our DFT code", "caution": "Some of these results are doubtful; see the notes after them.", "values": {"volume": 26.08, "a": 4.096, "b": 13.476, "c": 20.788}, "vCPU_hours": 3.6, "longest_run": "Our DFT code, r²SCAN0 relaxation (22 atoms, 20 k-points, 9 steps): 3.8 min on 32 vCPUs (Intel Xeon)"}, {"method": "r²SCANh", "program": "our DFT code", "caution": "Some of these results are doubtful; see the notes after them.", "values": {"volume": 26.2, "a": 4.105, "b": 13.497, "c": 20.807}, "vCPU_hours": 1.8, "longest_run": "Our DFT code, r²SCANh relaxation (22 atoms, 20 k-points, 8 steps): 91 s on 32 vCPUs (AMD EPYC)"}]}, "without_a_value": [{"methods": ["AFQMC on the volume"], "why": "Our set-up doesn't run it: Its cell has over 168 electrons to be walked, which is too many for the memory that a run is given here."}], "notes_on_the_results": {"notes": ["The starting structure is a guess, made by exchanging Pb and Bi on two sites of an entry of the Crystallography Open Database, with 22 atoms in the primitive cell."], "notes_on_several_methods": [{"methods": ["revPBE", "RPBE", "LAK", "B3LYP", "HSE06", "PBE0", "r²SCAN0", "r²SCANh"], "note": "Its relaxation moved far from the starting structure, so its bonding may differ from the real crystal's."}]}}